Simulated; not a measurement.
{"formula": "K2PbPuCl8", "space_group": "Pmmm", "property": "refractive index and optical absorption", "method": {"name": "r²SCAN+rVV10 by independent particles, moved to HSE06's gap, without excitons, local fields, phonons or spin–orbit coupling", "program": "dft", "known_error": "We have no test on magnets, and in our tests on 54 other crystals with direct gaps over 1.2 eV, it missed the refractive index measured below the gap by 3% on average."}, "notes": ["Spin–orbit coupling, which is left out, splits a partly filled f shell, and may change the gap and this spectrum markedly.", "The onsets share the error of HSE06's gap. We have no test on such magnets, and in our tests on four magnetic dioxides of actinides HSE06 missed the measured gap by 0.3 eV on average.", "Coordinates of k are in the reciprocal axes of the conventional cell.", "The remaining notes are on the crystal's structure and ground state.", "A partly filled 5f shell has several states in r²SCAN, and a calculation can end in one that is up to 0.1 eV per atom above the lowest, with another gap and another ranking of the magnetic orders.", "r²SCAN puts the filled 5f levels of plutonium too high and the empty ones too low, so the real gap may be much wider than r²SCAN's, as it was by 1.5 to 2 eV in our tests of three dioxides.", "r²SCAN+rVV10 can choose the wrong magnetic order, or give one to a crystal that really has none."], "caution": "Some of these results are doubtful; see the notes after them.", "values": {"refractive_index_at_long_wavelengths": 1.96, "electronic_permittivity": 3.83, "refractive_index_at_589_nm": 2.11, "refractive_index_at_589_nm_by_polarisation": {"along a": 2.14, "along b": 2.07, "along c": 2.14}, "birefringence_at_long_wavelengths": 0.076, "birefringence_at_589_nm": 0.068, "abbe_number": null, "onset_of_direct_absorption_at_1_per_μm_eV": 1.62, "onset_above_band_gap_eV": 0.29, "onset_of_direct_absorption_at_10_per_μm_eV": 2.86, "direct_absorption_at_589_nm_per_μm": 4.8, "efficiency_of_an_ideal_solar_cell_0.5_μm_thick_by_direct_absorption_percent": 24.2}, "structure": {"cell": {"a": 4.78, "b": 7.32, "c": 9.609}, "sites": [["K", "2q", 0, 0, 0.2478], ["Pb", "1f", 0.5, 0.5, 0], ["Pu", "1h", 0.5, 0.5, 0.5], ["Cl", "2m", 0, 0.2633, 0], ["Cl", "2n", 0, 0.291, 0.5], ["Cl", "4v", 0.5, 0.2741, 0.2786]], "relaxed_in": "r²SCAN+rVV10", "starting_structure": "a calculated one from the Alexandria database"}, "ground_state": {"method": "r²SCAN+rVV10", "program": "dft", "energy_above_hull_meV_per_atom": 56, "magnetic_order": "ferromagnetic", "kind_of_order_is_decided_in_this_method": false}, "notes_on_the_results": {"notes": ["Every transition is moved up by 0.80 eV, which makes the least direct gap 1.35 eV, as in HSE06. That is also its band gap, to within 0.02 eV.", "The transition across r²SCAN+rVV10's least direct gap, at the zone-boundary point k = (0.5, 0.5, 0.5), is forbidden or nearly so: its Kane energy 2|p|²/m is under 0.01 eV. No transition at that point up to 3.0 eV higher has a mean Kane energy of 1 eV.", "Some polarisation reaches 1 per μm at 1.48 eV, and each has done so by 1.89 eV. But they don't all reach it at once until 2.05 eV. By axis, it is first reached at 1.48 eV along a, 1.88 eV along b and 1.58 eV along c.", "Up to 8 eV, the mean ε₂, smoothed by 0.1 eV, has peaks of 1.3 at 2.9 eV, 0.94 at 4.1 eV and 5.5 at 6.7 eV.", "Light of 589 nm lies above the direct gap, so the index there is the real part of a complex one, which we haven't tested and which can change fast with the wavelength. The mean index doesn't rise from 656 nm to 486, where it is 2.11 and 2.03, so it has no Abbe number.", "Sunlight (AM1.5G) offers 35.2 mA/cm² above the band gap of 1.33 eV, of which a film 500 nm thick on a mirror, with no reflection at its front, absorbs 25.6. With only the radiative loss of a perfect absorber with that gap, a film's efficiency would be 24.2%. That is as uncertain as the absorption near the edge.", "The shift exceeds the gap that it corrects, so the strength of the absorption near the edge is uncertain. Where that absorption is strong, the index is uncertain too, even at long wavelengths. In a magnet one shift for all transitions is crude, and those within an ion's own shell, which colour many such crystals, are missing. With Pb and Pu, spin–orbit coupling could lower the edge by anything from almost nothing to about 1.2 eV, and no value from this spectrum is corrected for that. If p, d or f levels of Pb and Pu form a band edge, spin–orbit coupling mixes them, which can brighten a weak or forbidden transition, though not one that parity forbids, and can shrink the spread between polarisations. r²SCAN+rVV10 misplaces the f levels of Pu, so the transitions from or to them are unreliable.", "The remaining notes are on the crystal's structure and ground state.", "The crystal's relaxation moved far from the starting structure.", "The crystal's relaxation began in space group P2/m with 12 atoms in the primitive cell, and ended within 0.03 Å of the higher symmetry of space group Pmmm.", "The ground state's moments on plutonium are the spins alone, without the orbital moments that spin–orbit coupling brings. The real moments on plutonium, and their order, may be quite different, or they may vanish.", "The magnetic order is undecided, since the lowest states are too close to rank with confidence."]}, "run_times": {"this_property": ["HSE06 single point with band energies, 2 runs (12 atoms, 24 k-points, bands at 4 k-points, spin-polarised): 4.8 to 5.4 min each on 16 vCPUs (Intel Xeon).", "PBEsol+U single point, 2 runs (12 atoms, 12 k-points, spin-polarised): 30 to 42 s each on 4 vCPUs (Intel Xeon).", "PBEsol+U search for the lowest filling of the orbitals (12 atoms, 12 k-points, spin-polarised, light settings): 2.3 min on 4 vCPUs (Intel Xeon).", "r²SCAN+rVV10 single point with independent-particle optics, 3 runs (12 atoms, 128 k-points, spin-polarised): from 3.5 min (1 k-point for the optics, 31 empty bands) to 9.5 min (72 empty bands, k·p interpolation between the k-points) on 16 vCPUs (Intel Xeon), summing to 20 min.", "Together these used 8.2 vCPU-hours."]}}